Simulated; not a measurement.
{"formula": "Zr4AlSnC2", "space_group": "P-6m2", "property": "plasma frequency and Fermi velocity", "method": {"name": "r²SCAN", "program": "The DFT code and BoltzTraP2 26.3.1", "known_error": "In our tests on 28 metals, its plasma frequencies missed the measured ones by 13% in the median and were mostly too high, most of all in the magnets Fe and FeSn, at 1.7 and 2.6 times the measured."}, "notes": ["BoltzTraP2 interpolated the bands from 735 irreducible k-points. The sums over the Fermi surface are at 300 K, without spin–orbit coupling. The plasma frequency is Drude's, unscreened. All electrons are taken to have one mean free path λ, which isn't calculated. Correlations that make electrons heavier are left out."], "values": {"plasma_frequency_eV": 3.94, "rms_fermi_velocity_1e5_m_per_s": 6.04, "resistivity_times_mean_free_path_1e-16_ohm_m2": 19.5, "lowest_plasma_frequency_eV": 2.96, "highest_plasma_frequency_eV": 4.35, "resistivity_times_mean_free_path_along_best_axis_1e-16_ohm_m2": 16.4, "resistivity_times_mean_free_path_along_worst_axis_1e-16_ohm_m2": 30.9}, "structure": {"cell": {"a": 3.35, "c": 14.589}, "sites": [["Zr", "2g", 0, 0, 0.3332], ["Zr", "2h", "1/3", "2/3", 0.1614], ["Al", "1a", 0, 0, 0], ["Sn", "1d", "1/3", "2/3", 0.5], ["C", "2i", "2/3", "1/3", 0.2477]], "relaxed_in": "r²SCAN", "starting_structure": "a calculated one, made by putting other elements into a structure from the Materials Project or the Crystallography Open Database and relaxing it with the learned potential PET-OMat"}, "ground_state": {"method": "r²SCAN", "program": "dft", "energy_above_hull_meV_per_atom": 33, "magnetic_order": "none"}, "notes_on_the_results": {"notes": ["The plasma frequency is 4.35 eV in the ab plane and 2.96 along c, with a root mean square of 3.94. On their own k-mesh, these sums have 0.29 states per eV and atom at the Fermi level.", "The resistivity times λ is 16.4 × 10⁻¹⁶ Ω m² in the ab plane and 30.9 along c, with a harmonic mean of 19.5."]}, "run_times": {"this_property": ["r²SCAN single point with band energies, 2 runs (8 atoms, 432 k-points): 19 s (bands at 72 k-points) and 26 s (bands at 132 k-points) on 4 vCPUs (AMD EPYC).", "r²SCAN single point with band energies, 5 runs (8 atoms, 432 k-points): from 9 s (bands at 300 k-points) to 17 s (bands at 320 k-points) on 16 vCPUs (AMD EPYC), summing to 70 s.", "BoltzTraP2, band interpolation and Boltzmann transport, 4 runs (8 atoms, 6 bands): from 5 s (72 irreducible k-points) to 11 s (735 irreducible k-points) on 4 vCPUs (AMD EPYC), summing to 26 s.", "Together these used 23 vCPU-minutes."]}}